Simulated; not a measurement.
{"material": "amorphous B₀.₅Be₀.₅O₀.₉₁N₀.₂₃ on 4H-SiC", "family": "amorphous insulators on GaN and silicon carbide", "design": {"channel": "4H-SiC", "host": "B", "guest": "Be", "share": 0.5, "nitrogen": 0.2}, "what": "one periodic stack of amorphous B₀.₅Be₀.₅O₀.₉₁N₀.₂₃ and 4H-SiC(0001), with two interfaces", "formula": "Be32B32C120H24N16O68Si120", "method": "Quenched from the melt with the learned potential PET-MAD, and partly relaxed in r²SCAN with the channel's inner planes held. The barriers use this stack's line-up, HSE06 edges for the channel, and dielectric-dependent PBE0 edges for the vibrating glass. The channel is two mirrored halves, whose backs are capped with hydrogen and face each other across a gap.", "check_against_measurements": {"summary": "Barriers for holes were compared with 18 photoemission values from three groups, mostly of simple oxides on GaN. A change of insulator within one group's values was 0.63 eV off, against 1.03 eV for predicting no change, but among the metal oxides alone it was hardly better than predicting no change. Barriers for electrons failed the same check (1.6 eV off, no better than no change), and oxynitrides, the interface's own dipole and the other properties are unchecked.", "properties": {"barrier for holes": {"bar": "missed, with an error in a change of 0.63 eV, where 0.5 was allowed and predicting no change gives 1.03", "least_change_taken_as_resolved": "0.65 eV"}}, "failed": {"barrier for electrons": "an error in a change of 1.63 eV, against a bar of 0.50 and 1.60 for predicting no change"}}, "known_limit": "Against 12 measured cases on GaN and SiC, ten of this method's conduction edges were within about 0.8 eV, as often high as low. MgO's was about 3 eV too low, and that of an oxide of Al and Ti 1.5 eV too high. So a change in the barrier for electrons between insulators was no better than predicting none.", "caveats": ["By our own rule, a cell is partly crystallised if its cations' strongest Bragg peak is over half a perfect crystal's. Glassy ones have 0.15 to 0.4 of it, and some lie between.", "The hybrid's gaps of these glasses can miss those of real films by about 2 eV either way. Silica's is 9.9 eV against a measured 8.9 (Afanas'ev and Stesmans, 2000), and MgO's barriers on GaN are 2.3 eV for holes and 0.1 for electrons, against a measured 1.2 and 2.8 (Supardan and colleagues, 2019)."], "quench_ps": 14.1, "partly_crystallised": false, "strongest_bragg_peak_of_the_cations": 0.126, "barriers_ev": {"electrons": 2.783, "holes": 1.71}, "r2scan_gap_at_one_k_point_ev": 2.292, "largest_force_left_ev_angstrom": 0.095, "structure_from_learned_potential": {"lattice_angstrom": [[9.228, 5.328, 0.0], [-9.228, 5.328, 0.0], [0.0, 0.0, 44.725]], "sites_fractional": [["Si", 0.0044, 0.5108, 0.6143], ["Si", 0.1635, 0.842, 0.6126], ["Si", 0.0025, 0.0028, 0.6091], ["Si", 0.1798, 0.3445, 0.6152], ["Si", 0.3339, 0.6719, 0.6093], ["Si", 0.3395, 0.1788, 0.6143], ["Si", 0.5036, 0.5124, 0.6107], ["Si", 0.6725, 0.8395, 0.61], ["Si", 0.4942, 0.994, 0.6175], ["Si", 0.6706, 0.3445, 0.6143], ["Si", 0.8303, 0.6674, 0.6087], ["Si", 0.8402, 0.1697, 0.6138], ["C", 0.1671, 0.6754, 0.5985], ["C", 0.3364, 0.0065, 0.6009], ["C", 0.1704, 0.1726, 0.5993], ["C", 0.3355, 0.5061, 0.597], ["C", 0.504, 0.8399, 0.5986], ["C", 0.5041, 0.3422, 0.5989], ["C", 0.6683, 0.6731, 0.596], ["C", 0.8372, 0.0067, 0.5973], ["C", 0.6659, 0.1678, 0.6036], ["C", 0.8364, 0.503, 0.5977], ["C", 0.9983, 0.8349, 0.5967], ["C", 0.0058, 0.3404, 0.6017], ["Si", 0.1658, 0.6681, 0.5563], ["Si", 0.3346, 0.0013, 0.5575], ["Si", 0.1679, 0.1685, 0.5567], ["Si", 0.3331, 0.5001, 0.5557], ["Si", 0.5007, 0.8353, 0.5563], ["Si", 0.5007, 0.3346, 0.5567], ["Si", 0.6664, 0.6672, 0.5549], ["Si", 0.834, 0.0016, 0.5555], ["Si", 0.6657, 0.1663, 0.5581], ["Si", 0.8338, 0.4999, 0.5561], ["Si", 1.0, 0.8332, 0.5552], ["Si", 0.0012, 0.3346, 0.5576], ["C", 0.1667, 0.5, 0.5425], ["C", 0.3333, 0.8333, 0.5425], ["C", 0.1667, 1.0, 0.5425], ["C", 0.3333, 0.3333, 0.5425], ["C", 0.5, 0.6667, 0.5425], ["C", 0.5, 0.1667, 0.5425], ["C", 0.6667, 0.5, 0.5425], ["C", 0.8333, 0.8333, 0.5425], ["C", 0.6667, 1.0, 0.5425], ["C", 0.8333, 0.3333, 0.5425], ["C", 0.0, 0.6667, 0.5425], ["C", 0.0, 0.1667, 0.5425], ["Si", 0.1667, 0.5, 0.5001], ["Si", 0.3333, 0.8333, 0.5001], ["Si", 0.1667, 1.0, 0.5001], ["Si", 0.3333, 0.3333, 0.5001], ["Si", 0.5, 0.6667, 0.5001], ["Si", 0.5, 0.1667, 0.5001], ["Si", 0.6667, 0.5, 0.5001], ["Si", 0.8333, 0.8333, 0.5001], ["Si", 0.6667, 1.0, 0.5001], ["Si", 0.8333, 0.3333, 0.5001], ["Si", 0.0, 0.6667, 0.5001], ["Si", 0.0, 0.1667, 0.5001], ["C", 0.1667, 0.6667, 0.486], ["C", 0.3333, 0.0, 0.486], ["C", 0.1667, 0.1667, 0.486], ["C", 0.3333, 0.5, 0.486], ["C", 0.5, 0.8333, 0.486], ["C", 0.5, 0.3333, 0.486], ["C", 0.6667, 0.6667, 0.486], ["C", 0.8333, 0.0, 0.486], ["C", 0.6667, 0.1667, 0.486], ["C", 0.8333, 0.5, 0.486], ["C", 0.0, 0.8333, 0.486], ["C", 0.0, 0.3333, 0.486], ["Si", 0.1667, 0.6667, 0.4438], ["Si", 0.3333, 0.0, 0.4438], ["Si", 0.1667, 0.1667, 0.4438], ["Si", 0.3333, 0.5, 0.4438], ["Si", 0.5, 0.8333, 0.4438], ["Si", 0.5, 0.3333, 0.4438], ["Si", 0.6667, 0.6667, 0.4438], ["Si", 0.8333, 0.0, 0.4438], ["Si", 0.6667, 0.1667, 0.4438], ["Si", 0.8333, 0.5, 0.4438], ["Si", 0.0, 0.8333, 0.4438], ["Si", 0.0, 0.3333, 0.4438], ["C", 1.0, 0.5, 0.4299], ["C", 0.1667, 0.8333, 0.4299], ["C", 0.0, 0.0, 0.4299], ["C", 0.1667, 0.3333, 0.4299], ["C", 0.3333, 0.6667, 0.4299], ["C", 0.3333, 0.1667, 0.4299], ["C", 0.5, 0.5, 0.4299], ["C", 0.6667, 0.8333, 0.4299], ["C", 0.5, 1.0, 0.4299], ["C", 0.6667, 0.3333, 0.4299], ["C", 0.8333, 0.6667, 0.4299], ["C", 0.8333, 0.1667, 0.4299], ["Si", 1.0, 0.5, 0.3875], ["Si", 0.1667, 0.8333, 0.3875], ["Si", 0.0, 0.0, 0.3875], ["Si", 0.1667, 0.3333, 0.3875], ["Si", 0.3333, 0.6667, 0.3875], ["Si", 0.3333, 0.1667, 0.3875], ["Si", 0.5, 0.5, 0.3875], ["Si", 0.6667, 0.8333, 0.3875], ["Si", 0.5, 1.0, 0.3875], ["Si", 0.6667, 0.3333, 0.3875], ["Si", 0.8333, 0.6667, 0.3875], ["Si", 0.8333, 0.1667, 0.3875], ["C", 0.1667, 0.6667, 0.3734], ["C", 0.3333, 0.0, 0.3734], ["C", 0.1667, 0.1667, 0.3734], ["C", 0.3333, 0.5, 0.3734], ["C", 0.5, 0.8333, 0.3734], ["C", 0.5, 0.3333, 0.3734], ["C", 0.6667, 0.6667, 0.3734], ["C", 0.8333, 0.0, 0.3734], ["C", 0.6667, 0.1667, 0.3734], ["C", 0.8333, 0.5, 0.3734], ["C", 0.0, 0.8333, 0.3734], ["C", 0.0, 0.3333, 0.3734], ["H", 0.1667, 0.6667, 0.3495], ["H", 0.3333, 0.0, 0.3495], ["H", 0.1667, 0.1667, 0.3495], ["H", 0.3333, 0.5, 0.3495], ["H", 0.5, 0.8333, 0.3495], ["H", 0.5, 0.3333, 0.3495], ["H", 0.6667, 0.6667, 0.3495], ["H", 0.8333, 0.0, 0.3495], ["H", 0.6667, 0.1667, 0.3495], ["H", 0.8333, 0.5, 0.3495], ["H", 0.0, 0.8333, 0.3495], ["H", 0.0, 0.3333, 0.3495], ["Si", 0.9993, 0.5025, 0.0015], ["Si", 0.1599, 0.8339, 0.0006], ["Si", 0.9953, 0.0004, 0.0018], ["Si", 0.1674, 0.3355, 0.9996], ["Si", 0.3225, 0.6622, 0.0003], ["Si", 0.3277, 0.1635, 0.9993], ["Si", 0.495, 0.497, 0.9992], ["Si", 0.6659, 0.8327, 0.9998], ["Si", 0.4965, 0.9974, 0.0006], ["Si", 0.6669, 0.331, 0.9992], ["Si", 0.8241, 0.661, 0.0002], ["Si", 0.8338, 0.1674, 0.0], ["C", 0.1632, 0.6699, 0.015], ["C", 0.3294, 0.998, 0.0139], ["C", 0.164, 0.1671, 0.0142], ["C", 0.3312, 0.5004, 0.0142], ["C", 0.4957, 0.8288, 0.0128], ["C", 0.4984, 0.33, 0.0124], ["C", 0.6614, 0.6644, 0.0137], ["C", 0.8297, 0.999, 0.0147], ["C", 0.6648, 0.165, 0.0136], ["C", 0.8295, 0.4978, 0.0141], ["C", 0.9928, 0.8307, 0.014], ["C", 0.0005, 0.3347, 0.014], ["Si", 0.1663, 0.6676, 0.0568], ["Si", 0.3327, 0.9997, 0.0563], ["Si", 0.1664, 0.1672, 0.0564], ["Si", 0.333, 0.5002, 0.0563], ["Si", 0.4992, 0.8322, 0.056], ["Si", 0.4998, 0.3325, 0.0557], ["Si", 0.6655, 0.6663, 0.0562], ["Si", 0.8328, 0.9998, 0.0567], ["Si", 0.6664, 0.1666, 0.0562], ["Si", 0.8323, 0.4994, 0.0564], ["Si", 0.9986, 0.8325, 0.0565], ["Si", 0.0005, 0.3334, 0.0562], ["C", 0.1667, 0.5, 0.0702], ["C", 0.3333, 0.8333, 0.0702], ["C", 0.1667, 1.0, 0.0702], ["C", 0.3333, 0.3333, 0.0702], ["C", 0.5, 0.6667, 0.0702], ["C", 0.5, 0.1667, 0.0702], ["C", 0.6667, 0.5, 0.0702], ["C", 0.8333, 0.8333, 0.0702], ["C", 0.6667, 1.0, 0.0702], ["C", 0.8333, 0.3333, 0.0702], ["C", 0.0, 0.6667, 0.0702], ["C", 0.0, 0.1667, 0.0702], ["Si", 0.1667, 0.5, 0.1126], ["Si", 0.3333, 0.8333, 0.1126], ["Si", 0.1667, 1.0, 0.1126], ["Si", 0.3333, 0.3333, 0.1126], ["Si", 0.5, 0.6667, 0.1126], ["Si", 0.5, 0.1667, 0.1126], ["Si", 0.6667, 0.5, 0.1126], ["Si", 0.8333, 0.8333, 0.1126], ["Si", 0.6667, 1.0, 0.1126], ["Si", 0.8333, 0.3333, 0.1126], ["Si", 0.0, 0.6667, 0.1126], ["Si", 0.0, 0.1667, 0.1126], ["C", 0.1667, 0.6667, 0.1267], ["C", 0.3333, 0.0, 0.1267], ["C", 0.1667, 0.1667, 0.1267], ["C", 0.3333, 0.5, 0.1267], ["C", 0.5, 0.8333, 0.1267], ["C", 0.5, 0.3333, 0.1267], ["C", 0.6667, 0.6667, 0.1267], ["C", 0.8333, 0.0, 0.1267], ["C", 0.6667, 0.1667, 0.1267], ["C", 0.8333, 0.5, 0.1267], ["C", 0.0, 0.8333, 0.1267], ["C", 0.0, 0.3333, 0.1267], ["Si", 0.1667, 0.6667, 0.1689], ["Si", 0.3333, 0.0, 0.1689], ["Si", 0.1667, 0.1667, 0.1689], ["Si", 0.3333, 0.5, 0.1689], ["Si", 0.5, 0.8333, 0.1689], ["Si", 0.5, 0.3333, 0.1689], ["Si", 0.6667, 0.6667, 0.1689], ["Si", 0.8333, 0.0, 0.1689], ["Si", 0.6667, 0.1667, 0.1689], ["Si", 0.8333, 0.5, 0.1689], ["Si", 0.0, 0.8333, 0.1689], ["Si", 0.0, 0.3333, 0.1689], ["C", 1.0, 0.5, 0.1828], ["C", 0.1667, 0.8333, 0.1828], ["C", 0.0, 0.0, 0.1828], ["C", 0.1667, 0.3333, 0.1828], ["C", 0.3333, 0.6667, 0.1828], ["C", 0.3333, 0.1667, 0.1828], ["C", 0.5, 0.5, 0.1828], ["C", 0.6667, 0.8333, 0.1828], ["C", 0.5, 1.0, 0.1828], ["C", 0.6667, 0.3333, 0.1828], ["C", 0.8333, 0.6667, 0.1828], ["C", 0.8333, 0.1667, 0.1828], ["Si", 1.0, 0.5, 0.2252], ["Si", 0.1667, 0.8333, 0.2252], ["Si", 0.0, 0.0, 0.2252], ["Si", 0.1667, 0.3333, 0.2252], ["Si", 0.3333, 0.6667, 0.2252], ["Si", 0.3333, 0.1667, 0.2252], ["Si", 0.5, 0.5, 0.2252], ["Si", 0.6667, 0.8333, 0.2252], ["Si", 0.5, 1.0, 0.2252], ["Si", 0.6667, 0.3333, 0.2252], ["Si", 0.8333, 0.6667, 0.2252], ["Si", 0.8333, 0.1667, 0.2252], ["C", 0.1667, 0.6667, 0.2393], ["C", 0.3333, 0.0, 0.2393], ["C", 0.1667, 0.1667, 0.2393], ["C", 0.3333, 0.5, 0.2393], ["C", 0.5, 0.8333, 0.2393], ["C", 0.5, 0.3333, 0.2393], ["C", 0.6667, 0.6667, 0.2393], ["C", 0.8333, 0.0, 0.2393], ["C", 0.6667, 0.1667, 0.2393], ["C", 0.8333, 0.5, 0.2393], ["C", 0.0, 0.8333, 0.2393], ["C", 0.0, 0.3333, 0.2393], ["H", 0.1667, 0.6667, 0.2632], ["H", 0.3333, 0.0, 0.2632], ["H", 0.1667, 0.1667, 0.2632], ["H", 0.3333, 0.5, 0.2632], ["H", 0.5, 0.8333, 0.2632], ["H", 0.5, 0.3333, 0.2632], ["H", 0.6667, 0.6667, 0.2632], ["H", 0.8333, 0.0, 0.2632], ["H", 0.6667, 0.1667, 0.2632], ["H", 0.8333, 0.5, 0.2632], ["H", 0.0, 0.8333, 0.2632], ["H", 0.0, 0.3333, 0.2632], ["O", 0.2268, 0.3699, 0.6501], ["B", 0.1349, 0.892, 0.8105], ["B", 0.1197, 0.0841, 0.8777], ["O", 0.2932, 0.2609, 0.7564], ["B", 0.515, 0.4827, 0.7223], ["Be", 0.8622, 0.014, 0.9513], ["O", 0.8496, 0.8861, 0.8125], ["O", 0.1538, 0.2579, 0.8257], ["Be", 0.0537, 0.2865, 0.7949], ["O", 0.3337, 0.6783, 0.6452], ["O", 0.1473, 0.673, 0.9235], ["O", 0.0508, 0.145, 0.7832], ["O", 0.2154, 0.8412, 0.8234], ["O", 0.8128, 0.5535, 0.7817], ["B", 0.83, 0.3549, 0.8918], ["Be", 0.5154, 0.5356, 0.7774], ["Be", 0.1495, 0.0048, 0.9577], ["O", 0.1269, 0.6383, 0.7062], ["Be", 0.5025, 0.6095, 0.8345], ["Be", 0.777, 0.865, 0.8442], ["O", 0.7997, 0.6498, 0.6458], ["O", 0.8079, 0.7774, 0.8737], ["B", 0.6409, 0.0029, 0.8536], ["O", 0.2199, 0.4163, 0.8665], ["O", 0.4135, 0.5367, 0.8049], ["O", 0.7559, 0.2157, 0.6887], ["Be", 0.6569, 0.6408, 0.884], ["Be", 0.4197, 0.254, 0.6799], ["B", 0.465, 0.8213, 0.8905], ["O", 0.2099, 0.4391, 0.7188], ["B", 0.0947, 0.3111, 0.7092], ["O", 0.141, 0.8502, 0.963], ["O", 0.1073, 0.5973, 0.8644], ["O", 0.2971, 0.1371, 0.9633], ["N", 0.9222, 0.7423, 0.9183], ["Be", 0.762, 0.6344, 0.758], ["Be", 0.1837, 0.5192, 0.8508], ["B", 0.7204, 0.7804, 0.8031], ["Be", 0.3745, 0.4405, 0.6659], ["B", 0.5161, 0.0034, 0.9344], ["O", 0.3532, 0.6795, 0.8883], ["O", 0.1915, 0.4311, 0.7778], ["B", 0.7829, 0.524, 0.6613], ["O", 0.4394, 0.4022, 0.696], ["Be", 0.0568, 0.7443, 0.936], ["B", 0.5123, 0.4701, 0.93], ["N", 0.8467, 0.1593, 0.963], ["B", 0.7181, 0.8445, 0.7075], ["O", 0.1914, 0.3517, 0.9625], ["O", 0.1482, 0.8214, 0.7421], ["O", 0.4049, 0.7303, 0.6926], ["N", 0.6911, 0.852, 0.9609], ["O", 0.8627, 0.0754, 0.9171], ["B", 0.1186, 0.1307, 0.8081], ["N", 0.6906, 0.3813, 0.6519], ["B", 0.8717, 0.2234, 0.6772], ["Be", 0.3645, 0.5223, 0.8865], ["O", 0.98, 0.5872, 0.8199], ["N", 0.3615, 0.4345, 0.9164], ["O", 0.5152, 0.5474, 0.6472], ["O", 0.8572, 0.1373, 0.6506], ["O", 0.9138, 0.2765, 0.8075], ["O", 0.0625, 0.9445, 0.8865], ["B", 0.9285, 0.8194, 0.892], ["B", 0.1812, 0.2744, 0.8571], ["O", 0.4654, 0.975, 0.7141], ["Be", 0.6754, 0.4022, 0.7873], ["Be", 0.3746, 0.3007, 0.8995], ["B", 0.4046, 0.7858, 0.6653], ["O", 0.2306, 0.5845, 0.8198], ["O", 0.0066, 0.3127, 0.6876], ["O", 0.0081, 0.5328, 0.6499], ["N", 0.2667, 0.1993, 0.8709], ["Be", 0.1531, 0.6815, 0.8263], ["Be", 0.8445, 0.9769, 0.6616], ["O", 0.6989, 0.8406, 0.6465], ["O", 0.7955, 0.6384, 0.9639], ["O", 0.3076, 0.7215, 0.7407], ["N", 0.4671, 0.4806, 0.9616], ["Be", 0.0092, 0.0217, 0.711], ["O", 0.6984, 0.7124, 0.6943], ["Be", 0.6648, 0.6865, 0.6603], ["Be", 0.0075, 0.5806, 0.6821], ["Be", 0.8552, 0.3904, 0.949], ["O", 0.4895, 0.9894, 0.9643], ["Be", 0.7848, 0.636, 0.7096], ["O", 0.013, 0.7899, 0.7928], ["N", 0.5246, 0.8767, 0.9205], ["B", 0.5784, 0.1799, 0.8259], ["O", 0.0361, 0.1485, 0.8723], ["Be", 0.1953, 0.6535, 0.893], ["O", 0.0439, 0.973, 0.7434], ["Be", 0.5776, 0.2586, 0.9339], ["N", 0.6617, 0.1095, 0.8327], ["O", 0.628, 0.8531, 0.7261], ["O", 0.5376, 0.1159, 0.9187], ["N", 0.8067, 0.4082, 0.8679], ["N", 0.8545, 0.3081, 0.9182], ["B", 0.1479, 0.6047, 0.9507], ["O", 0.3468, 0.203, 0.6498], ["O", 0.5172, 0.3436, 0.9184], ["Be", 0.9428, 0.5225, 0.8519], ["O", 0.6733, 0.6852, 0.7794], ["O", 0.0722, 0.1871, 0.7223], ["B", 0.9351, 0.6445, 0.798], ["Be", 0.8793, 0.0798, 0.8835], ["B", 0.0295, 0.8406, 0.7414], ["O", 0.1405, 0.8636, 0.6485], ["O", 0.9995, 0.0003, 0.9639], ["O", 0.5248, 0.3844, 0.7807], ["B", 0.4739, 0.1143, 0.7243], ["O", 0.5111, 0.5701, 0.8675], ["Be", 0.3069, 0.1268, 0.8403], ["O", 0.4605, 0.1728, 0.8346], ["O", 0.5077, 0.9069, 0.8661], ["O", 0.1036, 0.9779, 0.6907], ["B", 0.855, 0.1887, 0.9322], ["O", 0.7585, 0.9881, 0.8619], ["O", 0.8908, 0.7274, 0.7357], ["B", 0.1905, 0.7324, 0.7307], ["O", 0.9903, 0.9793, 0.6463], ["O", 0.8531, 0.5641, 0.6886], ["B", 0.4751, 0.0256, 0.6843], ["N", 0.4933, 0.1671, 0.6921], ["O", 0.6551, 0.6035, 0.9188], ["B", 0.7791, 0.2264, 0.8148], ["B", 0.79, 0.6618, 0.9342], ["O", 0.6235, 0.7575, 0.8271], ["O", 0.6908, 0.3338, 0.9617], ["O", 0.8465, 0.9653, 0.6965], ["B", 0.4242, 0.2631, 0.7624], ["N", 0.1702, 0.0388, 0.8169], ["N", 0.0069, 0.5184, 0.9633], ["Be", 0.6577, 0.2686, 0.6792], ["Be", 0.1252, 0.1367, 0.7527], ["B", 0.2792, 0.5196, 0.7997], ["O", 0.4479, 0.5216, 0.7439], ["Be", 0.2622, 0.6061, 0.7119], ["B", 0.3243, 0.4201, 0.9483], ["N", 0.4663, 0.9432, 0.6575], ["O", 0.6539, 0.5169, 0.7297], ["Be", 0.2801, 0.4082, 0.7489], ["N", 0.4621, 0.1665, 0.7506], ["Be", 0.4699, 0.8268, 0.723], ["B", 0.5997, 0.8472, 0.9408], ["O", 0.2817, 0.6491, 0.9636], ["O", 0.6877, 0.2865, 0.8056], ["B", 0.0851, 0.9412, 0.6628]]}, "structure_after_r2scan": {"lattice_angstrom": [[9.228, 5.328, 0.0], [-9.228, 5.328, 0.0], [0.0, 0.0, 44.725]], "sites_fractional": [["Si", 0.0046, 0.5061, 0.6142], ["Si", 0.1631, 0.8384, 0.6124], ["Si", 0.0024, 0.9998, 0.6096], ["Si", 0.1806, 0.341, 0.6153], ["Si", 0.3329, 0.6685, 0.6095], ["Si", 0.3393, 0.1742, 0.6144], ["Si", 0.5031, 0.5091, 0.611], ["Si", 0.6723, 0.8354, 0.6105], ["Si", 0.4942, 0.9899, 0.6175], ["Si", 0.67, 0.3408, 0.6144], ["Si", 0.8305, 0.6641, 0.6089], ["Si", 0.8395, 0.166, 0.6141], ["C", 0.1666, 0.6722, 0.5984], ["C", 0.3363, 0.0029, 0.6007], ["C", 0.1702, 0.1691, 0.5993], ["C", 0.3355, 0.5039, 0.5971], ["C", 0.504, 0.8361, 0.5988], ["C", 0.5034, 0.3391, 0.599], ["C", 0.6684, 0.67, 0.5962], ["C", 0.8367, 0.0035, 0.5976], ["C", 0.6662, 0.165, 0.6036], ["C", 0.8365, 0.5, 0.5977], ["C", 0.9977, 0.8322, 0.5968], ["C", 0.0057, 0.3363, 0.6016], ["Si", 0.1657, 0.6676, 0.5564], ["Si", 0.3346, 0.0006, 0.5575], ["Si", 0.1678, 0.1678, 0.5569], ["Si", 0.3332, 0.4999, 0.5558], ["Si", 0.5009, 0.8346, 0.5565], ["Si", 0.5006, 0.3343, 0.5568], ["Si", 0.6663, 0.6668, 0.5551], ["Si", 0.8339, 0.0009, 0.5558], ["Si", 0.6657, 0.1657, 0.5582], ["Si", 0.8339, 0.4995, 0.5562], ["Si", 0.9997, 0.8326, 0.5554], ["Si", 0.0013, 0.3338, 0.5578], ["C", 0.1667, 0.5, 0.5425], ["C", 0.3333, 0.8333, 0.5425], ["C", 0.1667, 1.0, 0.5425], ["C", 0.3333, 0.3333, 0.5425], ["C", 0.5, 0.6667, 0.5425], ["C", 0.5, 0.1667, 0.5425], ["C", 0.6667, 0.5, 0.5425], ["C", 0.8333, 0.8333, 0.5425], ["C", 0.6667, 1.0, 0.5425], ["C", 0.8333, 0.3333, 0.5425], ["C", 0.0, 0.6667, 0.5425], ["C", 0.0, 0.1667, 0.5425], ["Si", 0.1667, 0.5, 0.5001], ["Si", 0.3333, 0.8333, 0.5001], ["Si", 0.1667, 1.0, 0.5001], ["Si", 0.3333, 0.3333, 0.5001], ["Si", 0.5, 0.6667, 0.5001], ["Si", 0.5, 0.1667, 0.5001], ["Si", 0.6667, 0.5, 0.5001], ["Si", 0.8333, 0.8333, 0.5001], ["Si", 0.6667, 1.0, 0.5001], ["Si", 0.8333, 0.3333, 0.5001], ["Si", 0.0, 0.6667, 0.5001], ["Si", 0.0, 0.1667, 0.5001], ["C", 0.1667, 0.6667, 0.486], ["C", 0.3333, 0.0, 0.486], ["C", 0.1667, 0.1667, 0.486], ["C", 0.3333, 0.5, 0.486], ["C", 0.5, 0.8333, 0.486], ["C", 0.5, 0.3333, 0.486], ["C", 0.6667, 0.6667, 0.486], ["C", 0.8333, 0.0, 0.486], ["C", 0.6667, 0.1667, 0.486], ["C", 0.8333, 0.5, 0.486], ["C", 0.0, 0.8333, 0.486], ["C", 0.0, 0.3333, 0.486], ["Si", 0.1667, 0.6667, 0.4438], ["Si", 0.3333, 0.0, 0.4438], ["Si", 0.1667, 0.1667, 0.4438], ["Si", 0.3333, 0.5, 0.4438], ["Si", 0.5, 0.8333, 0.4438], ["Si", 0.5, 0.3333, 0.4438], ["Si", 0.6667, 0.6667, 0.4438], ["Si", 0.8333, 0.0, 0.4438], ["Si", 0.6667, 0.1667, 0.4438], ["Si", 0.8333, 0.5, 0.4438], ["Si", 0.0, 0.8333, 0.4438], ["Si", 0.0, 0.3333, 0.4438], ["C", 1.0, 0.5, 0.4299], ["C", 0.1667, 0.8333, 0.4299], ["C", 0.0, 0.0, 0.4299], ["C", 0.1667, 0.3333, 0.4299], ["C", 0.3333, 0.6667, 0.4299], ["C", 0.3333, 0.1667, 0.4299], ["C", 0.5, 0.5, 0.4299], ["C", 0.6667, 0.8333, 0.4299], ["C", 0.5, 1.0, 0.4299], ["C", 0.6667, 0.3333, 0.4299], ["C", 0.8333, 0.6667, 0.4299], ["C", 0.8333, 0.1667, 0.4299], ["Si", 1.0, 0.5, 0.3875], ["Si", 0.1667, 0.8333, 0.3875], ["Si", 0.0, 0.0, 0.3875], ["Si", 0.1667, 0.3333, 0.3875], ["Si", 0.3333, 0.6667, 0.3875], ["Si", 0.3333, 0.1667, 0.3875], ["Si", 0.5, 0.5, 0.3875], ["Si", 0.6667, 0.8333, 0.3875], ["Si", 0.5, 1.0, 0.3875], ["Si", 0.6667, 0.3333, 0.3875], ["Si", 0.8333, 0.6667, 0.3875], ["Si", 0.8333, 0.1667, 0.3875], ["C", 0.1667, 0.6667, 0.3734], ["C", 0.3333, 0.0, 0.3734], ["C", 0.1667, 0.1667, 0.3734], ["C", 0.3333, 0.5, 0.3734], ["C", 0.5, 0.8333, 0.3734], ["C", 0.5, 0.3333, 0.3734], ["C", 0.6667, 0.6667, 0.3734], ["C", 0.8333, 0.0, 0.3734], ["C", 0.6667, 0.1667, 0.3734], ["C", 0.8333, 0.5, 0.3734], ["C", 0.0, 0.8333, 0.3734], ["C", 0.0, 0.3333, 0.3734], ["H", 0.1667, 0.6667, 0.3495], ["H", 0.3333, 0.0, 0.3495], ["H", 0.1667, 0.1667, 0.3495], ["H", 0.3333, 0.5, 0.3495], ["H", 0.5, 0.8333, 0.3495], ["H", 0.5, 0.3333, 0.3495], ["H", 0.6667, 0.6667, 0.3495], ["H", 0.8333, 0.0, 0.3495], ["H", 0.6667, 0.1667, 0.3495], ["H", 0.8333, 0.5, 0.3495], ["H", 0.0, 0.8333, 0.3495], ["H", 0.0, 0.3333, 0.3495], ["Si", 0.0003, 0.5016, 0.0015], ["Si", 0.161, 0.8324, 0.0005], ["Si", 0.9961, 0.9989, 0.0015], ["Si", 0.1684, 0.3337, 0.9996], ["Si", 0.3241, 0.6604, 0.0007], ["Si", 0.3276, 0.1611, 0.999], ["Si", 0.4962, 0.4952, 0.9995], ["Si", 0.6668, 0.831, 0.0], ["Si", 0.4964, 0.9953, 0.0004], ["Si", 0.6677, 0.3292, 0.9994], ["Si", 0.8246, 0.6594, 0.0005], ["Si", 0.8343, 0.166, 0.9996], ["C", 0.1643, 0.6688, 0.0151], ["C", 0.3304, 0.9968, 0.0139], ["C", 0.1645, 0.1658, 0.0142], ["C", 0.332, 0.4987, 0.0144], ["C", 0.4965, 0.8278, 0.013], ["C", 0.4989, 0.3282, 0.0125], ["C", 0.6622, 0.6632, 0.0141], ["C", 0.8308, 0.9982, 0.0147], ["C", 0.6647, 0.1627, 0.0137], ["C", 0.8305, 0.4967, 0.0143], ["C", 0.9936, 0.8292, 0.014], ["C", 0.0012, 0.3336, 0.0138], ["Si", 0.1664, 0.6675, 0.0568], ["Si", 0.3328, 0.9995, 0.0562], ["Si", 0.1664, 0.167, 0.0563], ["Si", 0.3331, 0.4998, 0.0563], ["Si", 0.4993, 0.8318, 0.056], ["Si", 0.4998, 0.3318, 0.0556], ["Si", 0.6655, 0.666, 0.0562], ["Si", 0.833, 0.9997, 0.0565], ["Si", 0.6663, 0.1661, 0.056], ["Si", 0.8325, 0.4991, 0.0564], ["Si", 0.9985, 0.8322, 0.0564], ["Si", 0.0005, 0.3332, 0.0561], ["C", 0.1667, 0.5, 0.0702], ["C", 0.3333, 0.8333, 0.0702], ["C", 0.1667, 1.0, 0.0702], ["C", 0.3333, 0.3333, 0.0702], ["C", 0.5, 0.6667, 0.0702], ["C", 0.5, 0.1667, 0.0702], ["C", 0.6667, 0.5, 0.0702], ["C", 0.8333, 0.8333, 0.0702], ["C", 0.6667, 1.0, 0.0702], ["C", 0.8333, 0.3333, 0.0702], ["C", 0.0, 0.6667, 0.0702], ["C", 0.0, 0.1667, 0.0702], ["Si", 0.1667, 0.5, 0.1126], ["Si", 0.3333, 0.8333, 0.1126], ["Si", 0.1667, 1.0, 0.1126], ["Si", 0.3333, 0.3333, 0.1126], ["Si", 0.5, 0.6667, 0.1126], ["Si", 0.5, 0.1667, 0.1126], ["Si", 0.6667, 0.5, 0.1126], ["Si", 0.8333, 0.8333, 0.1126], ["Si", 0.6667, 1.0, 0.1126], ["Si", 0.8333, 0.3333, 0.1126], ["Si", 0.0, 0.6667, 0.1126], ["Si", 0.0, 0.1667, 0.1126], ["C", 0.1667, 0.6667, 0.1267], ["C", 0.3333, 0.0, 0.1267], ["C", 0.1667, 0.1667, 0.1267], ["C", 0.3333, 0.5, 0.1267], ["C", 0.5, 0.8333, 0.1267], ["C", 0.5, 0.3333, 0.1267], ["C", 0.6667, 0.6667, 0.1267], ["C", 0.8333, 0.0, 0.1267], ["C", 0.6667, 0.1667, 0.1267], ["C", 0.8333, 0.5, 0.1267], ["C", 0.0, 0.8333, 0.1267], ["C", 0.0, 0.3333, 0.1267], ["Si", 0.1667, 0.6667, 0.1689], ["Si", 0.3333, 0.0, 0.1689], ["Si", 0.1667, 0.1667, 0.1689], ["Si", 0.3333, 0.5, 0.1689], ["Si", 0.5, 0.8333, 0.1689], ["Si", 0.5, 0.3333, 0.1689], ["Si", 0.6667, 0.6667, 0.1689], ["Si", 0.8333, 0.0, 0.1689], ["Si", 0.6667, 0.1667, 0.1689], ["Si", 0.8333, 0.5, 0.1689], ["Si", 0.0, 0.8333, 0.1689], ["Si", 0.0, 0.3333, 0.1689], ["C", 1.0, 0.5, 0.1828], ["C", 0.1667, 0.8333, 0.1828], ["C", 0.0, 0.0, 0.1828], ["C", 0.1667, 0.3333, 0.1828], ["C", 0.3333, 0.6667, 0.1828], ["C", 0.3333, 0.1667, 0.1828], ["C", 0.5, 0.5, 0.1828], ["C", 0.6667, 0.8333, 0.1828], ["C", 0.5, 1.0, 0.1828], ["C", 0.6667, 0.3333, 0.1828], ["C", 0.8333, 0.6667, 0.1828], ["C", 0.8333, 0.1667, 0.1828], ["Si", 1.0, 0.5, 0.2252], ["Si", 0.1667, 0.8333, 0.2252], ["Si", 0.0, 0.0, 0.2252], ["Si", 0.1667, 0.3333, 0.2252], ["Si", 0.3333, 0.6667, 0.2252], ["Si", 0.3333, 0.1667, 0.2252], ["Si", 0.5, 0.5, 0.2252], ["Si", 0.6667, 0.8333, 0.2252], ["Si", 0.5, 1.0, 0.2252], ["Si", 0.6667, 0.3333, 0.2252], ["Si", 0.8333, 0.6667, 0.2252], ["Si", 0.8333, 0.1667, 0.2252], ["C", 0.1667, 0.6667, 0.2393], ["C", 0.3333, 0.0, 0.2393], ["C", 0.1667, 0.1667, 0.2393], ["C", 0.3333, 0.5, 0.2393], ["C", 0.5, 0.8333, 0.2393], ["C", 0.5, 0.3333, 0.2393], ["C", 0.6667, 0.6667, 0.2393], ["C", 0.8333, 0.0, 0.2393], ["C", 0.6667, 0.1667, 0.2393], ["C", 0.8333, 0.5, 0.2393], ["C", 0.0, 0.8333, 0.2393], ["C", 0.0, 0.3333, 0.2393], ["H", 0.1667, 0.6667, 0.2632], ["H", 0.3333, 0.0, 0.2632], ["H", 0.1667, 0.1667, 0.2632], ["H", 0.3333, 0.5, 0.2632], ["H", 0.5, 0.8333, 0.2632], ["H", 0.5, 0.3333, 0.2632], ["H", 0.6667, 0.6667, 0.2632], ["H", 0.8333, 0.0, 0.2632], ["H", 0.6667, 0.1667, 0.2632], ["H", 0.8333, 0.5, 0.2632], ["H", 0.0, 0.8333, 0.2632], ["H", 0.0, 0.3333, 0.2632], ["O", 0.231, 0.3635, 0.6499], ["B", 0.1403, 0.8685, 0.8122], ["B", 0.1282, 0.0625, 0.879], ["O", 0.2983, 0.2415, 0.7569], ["B", 0.518, 0.4669, 0.7226], ["Be", 0.8614, 0.0118, 0.9511], ["O", 0.8578, 0.863, 0.8127], ["O", 0.1601, 0.2341, 0.8274], ["Be", 0.0594, 0.2636, 0.796], ["O", 0.3294, 0.6724, 0.6454], ["O", 0.1548, 0.6694, 0.9233], ["O", 0.0567, 0.1222, 0.7849], ["O", 0.2164, 0.8151, 0.8262], ["O", 0.8187, 0.5324, 0.7818], ["B", 0.8208, 0.3562, 0.8928], ["Be", 0.5198, 0.5161, 0.7781], ["Be", 0.1485, 0.9992, 0.9569], ["O", 0.1301, 0.6231, 0.7059], ["Be", 0.5074, 0.5936, 0.8349], ["Be", 0.7858, 0.8442, 0.8443], ["O", 0.7998, 0.6431, 0.6458], ["O", 0.8151, 0.7554, 0.873], ["B", 0.651, 0.9828, 0.8539], ["O", 0.2234, 0.3943, 0.8674], ["O", 0.4178, 0.5194, 0.8055], ["O", 0.7685, 0.2227, 0.6901], ["Be", 0.6633, 0.6181, 0.8835], ["Be", 0.4207, 0.2418, 0.6802], ["B", 0.468, 0.8041, 0.8909], ["O", 0.2156, 0.4261, 0.7193], ["B", 0.0992, 0.2972, 0.7103], ["O", 0.1423, 0.8463, 0.9631], ["O", 0.103, 0.5669, 0.8659], ["O", 0.2948, 0.1319, 0.9633], ["N", 0.9232, 0.7282, 0.9193], ["Be", 0.7659, 0.6129, 0.7584], ["Be", 0.1771, 0.4883, 0.8515], ["B", 0.7274, 0.7601, 0.8035], ["Be", 0.3773, 0.432, 0.6662], ["B", 0.5146, 0.9922, 0.9343], ["O", 0.3553, 0.6622, 0.8886], ["O", 0.1949, 0.4075, 0.7787], ["B", 0.7853, 0.5175, 0.6612], ["O", 0.4414, 0.39, 0.6961], ["Be", 0.057, 0.7316, 0.9371], ["B", 0.5147, 0.4616, 0.9307], ["N", 0.8479, 0.1576, 0.9626], ["B", 0.7206, 0.8332, 0.7085], ["O", 0.1928, 0.3483, 0.9626], ["O", 0.1514, 0.807, 0.7415], ["O", 0.411, 0.7212, 0.6923], ["N", 0.6932, 0.8502, 0.9613], ["O", 0.8587, 0.0707, 0.9169], ["B", 0.1241, 0.1068, 0.8096], ["N", 0.691, 0.3749, 0.6521], ["B", 0.8774, 0.219, 0.6778], ["Be", 0.369, 0.5063, 0.8864], ["O", 0.9797, 0.5642, 0.8212], ["N", 0.3647, 0.4219, 0.9168], ["O", 0.5163, 0.5429, 0.6476], ["O", 0.8539, 0.1314, 0.651], ["O", 0.9232, 0.2591, 0.809], ["O", 0.0711, 0.9211, 0.8866], ["B", 0.9338, 0.7996, 0.892], ["B", 0.1885, 0.2527, 0.8586], ["O", 0.4725, 0.9643, 0.714], ["Be", 0.6803, 0.381, 0.7877], ["Be", 0.38, 0.286, 0.9005], ["B", 0.4069, 0.7783, 0.6654], ["O", 0.2287, 0.5579, 0.8209], ["O", 0.0144, 0.2956, 0.6876], ["O", 0.0093, 0.5223, 0.6498], ["N", 0.2745, 0.1794, 0.8724], ["Be", 0.1523, 0.6548, 0.8276], ["Be", 0.8443, 0.9704, 0.6624], ["O", 0.7001, 0.8346, 0.6471], ["O", 0.792, 0.6317, 0.9646], ["O", 0.3109, 0.7069, 0.7404], ["N", 0.4688, 0.4772, 0.962], ["Be", 0.0099, 0.0105, 0.712], ["O", 0.7025, 0.7027, 0.6949], ["Be", 0.6672, 0.6803, 0.6607], ["Be", 0.01, 0.5696, 0.682], ["Be", 0.8576, 0.3906, 0.9489], ["O", 0.4875, 0.9829, 0.9643], ["Be", 0.7874, 0.6241, 0.7099], ["O", 0.0222, 0.768, 0.7932], ["N", 0.5201, 0.8634, 0.9211], ["B", 0.5861, 0.1597, 0.8266], ["O", 0.0438, 0.1268, 0.8746], ["Be", 0.1977, 0.6366, 0.8932], ["O", 0.0447, 0.9561, 0.7437], ["Be", 0.585, 0.2498, 0.9338], ["N", 0.6719, 0.0928, 0.8339], ["O", 0.6298, 0.8382, 0.7276], ["O", 0.5386, 0.1051, 0.9184], ["N", 0.7964, 0.4203, 0.8709], ["N", 0.8502, 0.3051, 0.9182], ["B", 0.1524, 0.6012, 0.9508], ["O", 0.3487, 0.193, 0.65], ["O", 0.5219, 0.3345, 0.9197], ["Be", 0.9397, 0.5097, 0.8537], ["O", 0.678, 0.6639, 0.7798], ["O", 0.0744, 0.1745, 0.7244], ["B", 0.94, 0.6231, 0.7985], ["Be", 0.8858, 0.0638, 0.8839], ["B", 0.0318, 0.8243, 0.7417], ["O", 0.1398, 0.8583, 0.6484], ["O", 0.9998, 0.9977, 0.9638], ["O", 0.5308, 0.3669, 0.7813], ["B", 0.481, 0.1023, 0.7244], ["O", 0.5154, 0.5512, 0.8676], ["Be", 0.314, 0.1051, 0.8415], ["O", 0.4665, 0.1499, 0.835], ["O", 0.5183, 0.8869, 0.8663], ["O", 0.1041, 0.9705, 0.691], ["B", 0.8519, 0.1847, 0.9318], ["O", 0.7695, 0.9688, 0.8618], ["O", 0.8933, 0.7102, 0.7364], ["B", 0.1933, 0.7172, 0.7305], ["O", 0.9907, 0.9757, 0.6467], ["O", 0.8578, 0.5572, 0.6882], ["B", 0.4798, 0.0166, 0.6844], ["N", 0.4979, 0.1577, 0.6926], ["O", 0.6563, 0.5942, 0.919], ["B", 0.7875, 0.2076, 0.8157], ["B", 0.7899, 0.6527, 0.9347], ["O", 0.6306, 0.74, 0.8273], ["O", 0.6939, 0.3298, 0.9622], ["O", 0.8471, 0.9563, 0.6973], ["B", 0.4301, 0.2453, 0.7629], ["N", 0.1756, 0.015, 0.8186], ["N", 0.0096, 0.5198, 0.963], ["Be", 0.6624, 0.2645, 0.6798], ["Be", 0.1299, 0.1185, 0.754], ["B", 0.2814, 0.4971, 0.8005], ["O", 0.4511, 0.5032, 0.7448], ["Be", 0.2669, 0.5928, 0.7117], ["B", 0.326, 0.4132, 0.9484], ["N", 0.4694, 0.9362, 0.6575], ["O", 0.6572, 0.5003, 0.7294], ["Be", 0.2839, 0.3884, 0.7493], ["N", 0.4708, 0.1513, 0.7512], ["Be", 0.4744, 0.8154, 0.7231], ["B", 0.597, 0.8352, 0.9412], ["O", 0.2841, 0.6441, 0.9642], ["O", 0.6956, 0.2677, 0.8064], ["B", 0.0846, 0.9352, 0.663]]}, "definitions": "The barrier for holes is the channel's valence edge less the insulator's, and that for electrons is the insulator's conduction edge less the channel's. By our own rule, the glass's valence edge passes over one filled level for every 20 anions, which in oxides usually puts it 0.2 to 0.7 eV under the highest, and with nitrogen can put it further. Its conduction edge passes over up to as many empty levels that are spread over fewer than ten atoms.", "run_times": ["r²SCAN and HSE06 on the channel's crystal (8 atoms): 8 s on 16 vCPUs (Intel Xeon).", "melt, quench and vibrations of the glass with PET-MAD, 6 runs (145 atoms): 2,279 to 2,402 s each on 4 vCPUs (AMD EPYC, Intel Xeon).", "r²SCAN relaxation of the glass in the DFT code, 6 runs (145 atoms): 237 to 448 s each on 16 vCPUs (Intel Xeon).", "levels of the glass in the DFT code, once with HSE06 and twice with dielectric-dependent PBE0, 6 runs (145 atoms): 210 to 900 s each on 16 vCPUs (Intel Xeon).", "melt and quench of the insulator on the channel with PET-MAD, 10 runs (316 atoms): 1,081 to 1,471 s each on 16 vCPUs (AMD EPYC, Intel Xeon).", "r²SCAN relaxation of the stack in the DFT code, 10 runs (412 atoms): 221 to 407 s each on 16 vCPUs (Intel Xeon)."]}